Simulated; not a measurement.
{"material": "amorphous Ta₅₇Ga₃₁Hf₁₂ oxide", "family": "optical oxide films and glasses", "design": {"base": "Ta", "second": "Hf", "second_percent": 12, "third": "Ga", "third_percent": 31, "fourth": null, "fourth_percent": 0}, "nominal_atomic_percent": {"Ga": 9.9, "Hf": 3.83, "O": 68.05, "Ta": 18.21}, "method": "One cell of this glass, which learned potentials quenched from the melt and DFT then relaxed. One cell's values scatter about the glass's. Springs kept the hot anions from pairing. So fast a quench leaves more disorder than a real glass has, and the composition may really crystallise or unmix. VASP then calculated the cells in r²SCAN+rVV10 at one k-point, without spin. A cell counts as relaxed if no force is over 0.15 eV/Å. A learned potential proposes how the ions follow a strain or a field, and directions in which it slides are pinned. That can leave one cell's modulus a fifth too high. The moduli are Voigt's averages, an upper bound. Neighbours are counted within 1.32 times the cation's usual distance to its three nearest anions, and their means are over the cations. The mean bond length averages each kind of bond's median. The formation energy is from the elements' crystals and molecules, whose runs had their own cutoff and k-meshes, with no correction. The electrons' responses are plain r²SCAN's. The spectrum is of independent electrons on a finer mesh, with the empty bands raised by HSE06's shift. Tauc's line is fitted where α is 30,000 to 200,000 per cm, and no gap is given where it ends well below the cells' lowest transitions. The index is at 633 nm, from ε∞ in a finite field, with that spectrum's dispersion.", "check_against_measurements": {"summary": "Against measurements on dense films and bulk glasses of oxides and oxynitrides, this method's mean error, and its root-mean-square error in a change, were: density 1% low and 5% (45 cases); Young's modulus 18% low and 21% (29 cases); index 1% high and 3% (34 cases); dielectric constant κ 3% low and 37% (76 cases); Tauc gap 13% low and 23% (31 cases, and 1 with no value). Over amorphous materials of all sorts, they were 1% high and 2% for 50 bond lengths, and 1% high and 13% for 53 coordination numbers. No formation energy or thermal conductivity was compared.", "properties": {"density": {"bar": "met", "least_change_taken_as_resolved": "12%"}, "Young's modulus": {"bar": "missed, with an error in a change of 21% (23% among films), against a bar of 11% and 64% for predicting no change", "least_change_taken_as_resolved": "26%"}, "refractive index": {"bar": "missed, with an error in a change of 4.1% among films, against a bar of 3.5% and 19% for predicting no change", "least_change_taken_as_resolved": "7%"}, "dielectric constant κ": {"bar": "missed, with an error in a change of 37% (45% among films), against a bar of 15% and 90% for predicting no change", "least_change_taken_as_resolved": "57%"}, "Tauc gap": {"bar": "missed, with an error in a change of 23%, against a bar of 9% and 39% for predicting no change", "least_change_taken_as_resolved": "26%"}, "mean bond length": {"bar": "missed, with an error in a change of 2.7% among films, against a bar of 2% and 22% for predicting no change", "least_change_taken_as_resolved": "4%"}, "mean coordination number": {"bar": "missed, with an error in a change of 13% (15% among films), against a bar of 10% and 69% for predicting no change", "least_change_taken_as_resolved": "17%"}}}, "atoms_in_the_cell": {"Ga": 9, "Hf": 4, "O": 69, "Ta": 19}, "density_g_per_cm3": 7.402, "youngs_modulus_gpa": 108.758, "mean_coordination": 5.688, "mean_bond_length_angstrom": 1.978, "formation_energy_ev_per_atom": -2.884, "bulk_modulus_gpa": 79.706, "shear_modulus_gpa": 42.731, "failures": [], "structure_from_the_learned_potential": {"cubic_cell_side_angstrom": 11.225, "positions_angstrom": {"Ga": [[10.866, 4.933, 10.167], [1.782, 4.923, 8.158], [1.03, 3.944, 5.245], [5.728, 7.894, 8.724], [8.495, 2.463, 2.17], [0.777, 6.999, 0.94], [2.918, 3.751, 10.569], [6.923, 9.609, 6.813], [10.809, 4.128, 2.202]], "Hf": [[11.13, 9.94, 8.265], [2.717, 4.931, 2.954], [3.701, 11.139, 1.968], [1.979, 0.448, 9.966]], "O": [[1.073, 3.493, 3.372], [3.565, 4.5, 8.724], [4.894, 1.392, 1.192], [2.518, 9.734, 2.927], [9.634, 9.663, 7.034], [8.637, 1.662, 0.526], [2.364, 7.52, 0.197], [5.653, 8.152, 4.032], [6.889, 3.515, 1.622], [4.927, 4.767, 2.534], [7.061, 10.329, 5.066], [0.715, 8.155, 3.975], [7.948, 6.766, 3.431], [10.04, 10.17, 10.058], [0.193, 10.981, 4.378], [4.918, 10.824, 3.561], [5.151, 2.266, 3.765], [2.047, 6.339, 7.081], [6.425, 2.753, 8.901], [10.315, 2.262, 2.71], [5.203, 8.861, 7.122], [0.189, 11.126, 1.929], [6.394, 6.523, 1.378], [6.441, 1.783, 5.918], [9.571, 3.722, 9.313], [3.345, 10.464, 8.771], [3.216, 6.876, 2.894], [8.912, 1.233, 8.986], [3.477, 7.932, 8.695], [3.091, 8.311, 5.361], [1.292, 9.451, 9.823], [7.48, 8.402, 8.252], [4.629, 8.964, 1.641], [4.944, 3.907, 10.774], [9.352, 9.294, 3.563], [10.557, 3.695, 0.364], [5.644, 4.422, 6.918], [1.479, 5.693, 4.648], [8.63, 2.829, 6.908], [1.546, 3.405, 7.03], [11.103, 5.247, 8.253], [5.992, 6.129, 9.145], [7.177, 9.296, 2.138], [3.953, 2.3, 6.571], [6.576, 4.483, 4.468], [7.864, 8.102, 5.79], [6.836, 11.133, 7.782], [3.082, 10.58, 0.105], [10.22, 7.972, 8.882], [0.854, 5.549, 1.987], [7.683, 1.197, 3.209], [3.025, 3.748, 1.244], [8.034, 8.317, 11.076], [1.382, 1.788, 5.128], [8.525, 5.865, 7.35], [1.349, 8.988, 7.103], [2.911, 2.092, 9.84], [5.242, 8.62, 10.401], [10.64, 7.218, 6.198], [0.236, 1.243, 10.548], [1.509, 4.785, 10.059], [8.891, 4.37, 2.608], [3.123, 11.029, 6.231], [10.506, 4.277, 5.678], [10.598, 6.572, 10.977], [3.514, 4.198, 4.716], [10.93, 8.556, 1.23], [2.365, 1.27, 2.478], [1.083, 0.515, 8.008]], "Ta": [[2.27, 1.504, 6.701], [9.819, 2.101, 10.441], [7.563, 8.553, 3.918], [3.826, 8.473, 3.518], [6.295, 0.728, 4.275], [1.252, 7.285, 5.699], [11.123, 9.582, 3.101], [5.011, 3.234, 1.314], [0.643, 1.25, 3.22], [9.833, 8.483, 10.75], [6.268, 8.275, 0.862], [7.039, 5.175, 2.823], [3.302, 9.393, 7.17], [9.121, 7.764, 7.238], [3.064, 8.829, 10.313], [9.649, 4.396, 7.303], [5.069, 3.408, 5.349], [5.401, 4.436, 8.77], [7.448, 1.647, 7.82]]}}, "structure_relaxed_by_dft": {"cubic_cell_side_angstrom": 10.969, "positions_angstrom": {"Ga": [[10.354, 4.937, 9.899], [2.207, 4.963, 8.192], [1.279, 3.88, 5.308], [5.503, 7.508, 8.459], [8.28, 2.352, 2.237], [0.827, 6.873, 0.835], [2.177, 3.1, 10.237], [6.872, 9.432, 6.771], [10.486, 4.08, 2.209]], "Hf": [[10.568, 9.944, 6.613], [2.698, 4.737, 2.749], [3.368, 10.935, 1.988], [1.379, 10.969, 9.668]], "O": [[1.009, 3.458, 3.37], [3.619, 4.205, 9.08], [4.81, 1.083, 1.107], [2.21, 9.421, 2.86], [8.662, 10.568, 6.693], [8.575, 1.544, 0.624], [2.506, 7.121, 0.183], [5.529, 7.728, 3.805], [6.746, 3.338, 1.737], [4.778, 4.658, 2.189], [6.681, 9.994, 4.949], [0.566, 7.774, 3.887], [7.889, 6.618, 3.38], [10.327, 10.714, 10.256], [0.127, 10.604, 4.717], [4.569, 10.321, 3.497], [4.963, 2.147, 3.539], [1.579, 6.27, 7.206], [7.034, 3.091, 7.98], [9.977, 2.28, 2.997], [5.14, 8.539, 6.878], [0.151, 0.102, 2.199], [6.516, 6.493, 1.153], [6.399, 1.748, 5.582], [9.84, 3.307, 8.844], [3.097, 9.99, 8.794], [3.116, 6.68, 2.734], [8.578, 1.112, 8.961], [3.548, 7.591, 8.632], [3.027, 8.002, 5.214], [1.097, 8.887, 9.855], [7.33, 8.01, 8.136], [4.369, 8.776, 1.296], [5.51, 3.191, 10.321], [9.167, 9.135, 3.475], [10.043, 3.71, 0.35], [5.045, 4.537, 6.763], [1.65, 5.583, 4.605], [8.923, 2.286, 6.328], [1.873, 3.5, 7.076], [9.529, 5.712, 8.369], [6.051, 5.835, 9.053], [6.885, 9.251, 2.173], [4.073, 2.166, 6.527], [6.3, 4.492, 4.353], [7.782, 7.987, 5.739], [6.262, 10.946, 7.682], [2.65, 10.373, 0.199], [9.799, 8.645, 8.351], [0.849, 5.378, 1.844], [7.486, 0.905, 3.03], [3.006, 3.404, 0.928], [8.233, 8.568, 10.832], [1.246, 1.869, 5.411], [8.049, 5.447, 6.471], [1.373, 8.838, 6.794], [2.591, 1.675, 8.944], [5.343, 8.537, 10.064], [10.27, 7.661, 6.121], [0.771, 1.783, 10.6], [1.213, 4.619, 9.724], [8.65, 4.351, 2.617], [3.149, 10.807, 6.326], [10.564, 4.399, 5.989], [10.429, 6.733, 10.54], [3.373, 3.888, 4.508], [10.889, 8.493, 1.254], [2.312, 1.349, 2.864], [0.7, 0.299, 7.687]], "Ta": [[2.39, 1.562, 7.015], [9.768, 1.841, 10.278], [7.445, 8.365, 3.883], [3.78, 8.254, 3.369], [6.03, 0.604, 4.043], [1.197, 7.146, 5.591], [0.017, 9.328, 2.988], [4.959, 2.939, 1.097], [0.587, 1.362, 3.592], [10.109, 8.743, 10.21], [6.508, 8.273, 0.66], [6.837, 5.139, 2.681], [3.283, 9.115, 7.083], [8.768, 7.086, 7.222], [3.288, 8.604, 10.399], [9.167, 3.996, 7.078], [5.006, 3.313, 5.228], [5.496, 4.167, 8.579], [7.594, 1.242, 7.378]]}}, "run_times": ["melt and quench on the learned potential PET-MAD-S 1.6, 2 runs (100 atoms): 7,880 to 9,189 s each on 4 vCPUs (AMD EPYC).", "r²SCAN+rVV10 relaxation in VASP, 6 runs (97 to 101 atoms): 719 to 5,386 s each on 16 vCPUs (AMD EPYC, Intel Xeon).", "r²SCAN response to a field in VASP, 4 runs (97 to 100 atoms): 1,917 to 2,925 s each on 16 vCPUs (AMD EPYC, Intel Xeon).", "r²SCAN+rVV10 force constants in VASP, 4 runs (97 to 100 atoms): 1,024 to 1,489 s each on 16 vCPUs (AMD EPYC, Intel Xeon).", "r²SCAN+rVV10 elastic constants in VASP, 6 runs (97 to 101 atoms): 1,831 to 3,089 s each on 16 vCPUs (AMD EPYC, Intel Xeon).", "HSE06 levels in VASP, 4 runs (97 to 100 atoms): 267 to 425 s each on 16 vCPUs (AMD EPYC, Intel Xeon).", "r²SCAN optical spectrum in VASP, 4 runs (97 to 100 atoms): 642 to 1,072 s each on 16 vCPUs (AMD EPYC, Intel Xeon).", "melt and quench on the learned potential PET-MAD-S 1.6 (with VASP's single points, to correct its pressure), 4 runs (97 to 101 atoms): 6,097 to 8,387 s each on 4 vCPUs (AMD EPYC, Intel Xeon).", "r²SCAN response to a field in VASP (again, by damped steps, as the Born charges had missed their sum rule) (97 atoms): 3,124 s on 16 vCPUs (AMD EPYC)."]}